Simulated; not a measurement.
{"formula": "BaMg4AgIn2", "space_group": "R-3m", "property": "plasma frequency and Fermi velocity", "method": {"name": "r²SCAN", "program": "The DFT code and BoltzTraP2 26.3.1", "known_error": "In our tests on 28 metals, its plasma frequencies missed the measured ones by 13% in the median and were mostly too high, most of all in the magnets Fe and FeSn, at 1.7 and 2.6 times the measured."}, "notes": ["BoltzTraP2 interpolated the bands from 5880 irreducible k-points. The sums over the Fermi surface are at 300 K, without spin–orbit coupling. The plasma frequency is Drude's, unscreened. All electrons are taken to have one mean free path λ, which isn't calculated. Correlations that make electrons heavier are left out."], "structure": {"cell": {"a": 4.917, "c": 30.012}, "sites": [["Ba", "3a", 0, 0, 0], ["Mg", "6c", 0, 0, 0.137], ["Mg", "6c", 0, 0, 0.4113], ["Ag", "3b", 0, 0, 0.5], ["In", "6c", 0, 0, 0.2479]], "relaxed_in": "r²SCAN", "starting_structure": "a calculated one from the Alexandria database"}, "values": {"plasma_frequency_eV": 3.69, "rms_fermi_velocity_1e5_m_per_s": 6.57, "resistivity_times_mean_free_path_1e-16_ohm_m2": 25.0, "lowest_plasma_frequency_eV": 2.87, "highest_plasma_frequency_eV": 4.04, "resistivity_times_mean_free_path_along_best_axis_1e-16_ohm_m2": 21.3, "resistivity_times_mean_free_path_along_worst_axis_1e-16_ohm_m2": 38.5}, "ground_state": {"method": "r²SCAN", "program": "dft", "energy_above_hull_meV_per_atom": 106, "magnetic_order": "none"}, "notes_on_the_results": {"notes": ["The plasma frequency is 4.04 eV in the ab plane and 2.87 along c, with a root mean square of 3.69. On their own k-mesh, these sums have 0.32 states per eV and atom at the Fermi level.", "The resistivity times λ is 21.3 × 10⁻¹⁶ Ω m² in the ab plane and 38.5 along c, with a harmonic mean of 25.0."]}, "run_times": {"this_property": ["r²SCAN single point with band energies (8 atoms, 256 k-points, bands at 49 k-points): 13 s on 4 vCPUs (AMD EPYC).", "r²SCAN single point with band energies, 12 runs (8 atoms, 256 k-points): from 8 s (bands at 132 k-points) to 94 s (bands at 1,922 k-points) on 16 vCPUs, summing to 4.2 min.", "BoltzTraP2, band interpolation and Boltzmann transport, 5 runs (8 atoms, 7 bands): from 7 s (49 irreducible k-points) to 25 s (1,922 irreducible k-points) on 4 vCPUs (Intel Xeon), summing to 57 s.", "BoltzTraP2, band interpolation and Boltzmann transport (8 atoms, 7 bands, 5,880 irreducible k-points): 3.8 min on 32 vCPUs (AMD EPYC).", "Together these used 3.2 vCPU-hours."]}}